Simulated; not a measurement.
{"formula": "Zr2Au2In", "space_group": "P4/mbm", "property": "surface energy and work function", "of": {"face": "(2 0 1)", "termination": "Au, with Zr at 0.27 Å beneath it as cut"}, "method": {"name": "r²SCAN on a slab", "program": "dft", "known_error": "In our r²SCAN tests, work functions were 0.2 eV too low on average and up to 0.7 (37 faces of 16 crystals), and five elements' mean surface energies within 21% of measurement; compounds' are untested."}, "notes": ["The surface stress is rough: in our test on one face of a metal, it went from 0.8 to 1.9 N/m with the mesh and the thickness.", "The cut breaks 15.3 Zr–Au (2.80 to 2.93 Å), 10.2 Zr–In (3.33 Å), 7.6 Zr–Zr (3.63 to 3.68 Å), 5.1 Au–In (2.94 Å) and 2.5 In–In (3.68 Å) bonds per nm², for the two new faces together.", "The slab is bare and stoichiometric. A learned potential (PET-OMat) chose its cut and starting positions, from which r²SCAN relaxed it, with its middle held. A reconstruction may have been missed, and no other thickness was tried.", "The values leave out spin–orbit coupling.", "The remaining notes are on the crystal's structure and ground state.", "A real form can lie above another if it is made at high pressure or temperature. DFT can also misrank two forms, as r²SCAN puts rutile above anatase, and hcp Co above bcc."], "structure": {"cell": {"a": 7.482, "c": 3.681}, "sites": [["Zr", "4g", 0.1715, 0.6715, 0], ["Au", "4h", 0.3704, 0.8704, 0.5], ["In", "2b", 0, 0, 0.5]], "relaxed_in": "r²SCAN", "starting_structure": "a calculated one from the Materials Project", "slab": {"atoms": 40, "thickness_A": 10.5, "surface_cell": {"a": 7.48, "b": 10.5, "gamma": 90.0}}}, "values": {"surface_energy_J_per_m2": 1.39, "work_function_eV": 4.04, "tensile_surface_stress_averaged_over_directions_N_per_m": 1.3, "outer_atoms_move_out_from_slab_middle_A": {"Au": -0.16}}, "ground_state": {"method": "r²SCAN", "program": "dft", "energy_above_hull_meV_per_atom": 45, "magnetic_order": "none"}, "notes_on_the_results": {"notes": ["The remaining notes are on the crystal's structure and ground state.", "The crystal lies 45 meV per atom above another structure of this formula, one from the Materials Project in space group P4_2/mnm."]}, "run_times": {"this_property": ["The learned potential PET-OMat, first guess at the structure, which DFT may not use (10 atoms): 8 s on 4 vCPUs (AMD EPYC).", "The learned potential PET-OMat, screening and relaxations of candidate slabs, 3 runs (at most 112 atoms): from 50 s (1 face) to 4.5 min (10 faces) on 16 vCPUs, summing to 6.5 min.", "r²SCAN relaxation in a fixed cell, 6 runs (cell with vacuum): from 35 s (20 atoms, 50 k-points, 5 steps) to 2.4 min (60 atoms, 20 k-points, 7 steps) on 16 vCPUs, summing to 7.4 min.", "r²SCAN single point, 11 runs: from 20 s (10 atoms, 1,080 k-points) to 2.1 min (60 atoms, 48 k-points, cell with vacuum) on 16 vCPUs (AMD EPYC), summing to 9.8 min.", "Together these used 6.3 vCPU-hours.", "These runs were for 6 cuts of its faces together."]}}